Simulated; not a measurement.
{"material": "amorphous Sb₂₀Si₁₆Se₆₄", "nominal_atomic_percent": {"Sb": 20.0, "Se": 64.0, "Si": 16.0}, "how_its_cells_were_made": "A learned potential (a NEP) cooled 6 melts of about 100 atoms (starting temperature 1200 K) at 0.7 K/ps, under 0.3 GPa, and another, PET-MAD, annealed them. VASP, in r²SCAN+rVV10 without spin, then relaxed each glass's atoms and volume at 0 K. The melts were cooled under a load, which was chosen to bring six trial glasses near their measured densities. So fast a quench leaves more disorder than a real glass has, and the composition may really crystallise or unmix.", "cell": "Number 2 of 6. One cell's values scatter about the glass's.", "atoms_in_the_cell": {"Sb": 20, "Se": 64, "Si": 16}, "structure": {"method": "A learned potential's quench, last relaxed in r²SCAN+rVV10 by our DFT code.", "cubic_cell_side_angstrom": 14.442, "positions_angstrom": {"Sb": [[3.79, 2.71, 7.82], [14.09, 3.99, 6.48], [11.12, 7.97, 8.98], [7.59, 10.4, 1.67], [12.38, 4.32, 9.97], [4.01, 10.5, 7.99], [9.26, 6.72, 5.69], [0.11, 12.03, 9.29], [11.42, 10.79, 12.68], [3.79, 11.5, 2.02], [1.61, 9.52, 5.18], [0.78, 6.84, 11.48], [10.45, 0.76, 1.86], [7.87, 11.79, 8.02], [5.61, 6.95, 10.64], [7.63, 10.37, 11.69], [13.46, 14.37, 6.55], [4.26, 8.57, 13.73], [3.86, 1.57, 11.51], [5.64, 5.78, 2.91]], "Se": [[4.08, 9.1, 5.87], [5.2, 9.42, 2.53], [10.46, 7.6, 14.03], [13.21, 1.72, 0.1], [5.5, 12.6, 7.02], [5.81, 2.03, 6.39], [2.16, 12.18, 10.91], [0.31, 3.89, 9.0], [9.15, 2.71, 9.16], [4.17, 13.93, 13.03], [14.34, 0.11, 8.96], [1.3, 1.38, 11.96], [9.57, 7.93, 3.06], [0.56, 0.24, 3.21], [10.14, 8.96, 6.81], [6.99, 12.98, 1.63], [9.12, 11.84, 13.24], [14.29, 9.29, 11.97], [0.86, 3.66, 2.82], [1.64, 11.79, 7.14], [10.55, 13.6, 9.84], [12.01, 13.05, 1.77], [9.15, 0.34, 4.11], [6.82, 7.58, 5.35], [11.67, 12.44, 6.65], [8.83, 11.01, 4.02], [1.9, 11.63, 3.7], [3.98, 4.88, 1.07], [13.42, 9.6, 1.18], [6.96, 2.73, 10.1], [0.98, 13.13, 0.17], [11.96, 5.66, 6.72], [6.6, 2.95, 13.99], [6.93, 6.69, 14.21], [5.63, 12.9, 4.61], [6.7, 12.37, 10.27], [1.82, 1.9, 6.13], [12.53, 13.24, 12.36], [2.46, 10.4, 14.2], [4.07, 1.51, 3.06], [13.66, 8.5, 8.34], [12.88, 8.83, 4.7], [9.22, 4.9, 11.85], [1.43, 6.87, 14.06], [4.65, 6.19, 8.35], [4.24, 5.05, 11.92], [0.97, 6.18, 5.94], [3.75, 8.71, 11.17], [3.94, 4.89, 4.72], [3.87, 0.5, 9.11], [12.91, 6.03, 2.2], [12.22, 2.11, 11.26], [5.85, 10.71, 13.61], [13.22, 5.39, 12.18], [9.83, 4.56, 1.2], [11.85, 2.33, 3.42], [9.01, 1.05, 12.56], [11.48, 1.64, 7.05], [8.27, 14.25, 7.15], [1.73, 7.84, 2.94], [10.64, 10.32, 10.18], [7.08, 3.64, 3.35], [6.53, 9.17, 8.69], [8.37, 5.94, 8.23]], "Si": [[0.58, 8.97, 14.11], [5.19, 3.01, 4.44], [13.25, 13.84, 0.01], [13.49, 7.31, 6.39], [7.93, 3.0, 12.15], [13.93, 8.0, 2.81], [1.93, 13.73, 12.57], [9.06, 5.81, 13.91], [10.75, 6.64, 1.7], [5.45, 4.93, 13.83], [6.6, 7.16, 7.58], [10.47, 14.12, 7.62], [7.8, 12.97, 3.76], [10.22, 1.26, 10.63], [1.99, 1.92, 3.81], [13.8, 1.97, 2.33]]}}, "density": {"method": "The volume that VASP's r²SCAN+rVV10 gave after the learned potential's quench.", "known_error": "It was about 4% under the measured density in 32 chalcogenide glasses and films.", "g_per_cm3": 4.38}, "thermal_conductivity": {"method": "Calculated by the harmonic theory of Allen and Feldman, in r²SCAN+rVV10 without spin, by our plane-wave PAW DFT code. That relaxed the cell's atoms again at its volume, to 0.003 eV/Å, and found its force constants by perturbation theory, at 300 eV and Γ. They were interpolated to 4×4×4 wavevectors, with the long-ranged forces of the Born charges. A mode's diffusivity sums its couplings to the others by the heat flux, and we gave that sum's delta function a Gaussian's standard deviation of 0.42 meV, which is four spacings of the lower half of the modes. The modes have Bose–Einstein statistics, and the structure is frozen at every temperature. Anharmonicity, the long free paths of sound waves, any electrons' heat and a film's interfaces are left out.", "known_error": "It usually reads low, and it failed its check on changes. For about 35 chalcogenide glasses and films at room temperature, it gave a median of about 0.75 of the measured value, and 0.6 to 1.15 for eight in ten. Most bulk selenides read about 0.7, as did Ge₂Sb₂Te₅, the best-measured film, while one laboratory's films and two Te-rich glasses mostly read high. It followed the changes among bulk Ge–Ga–Se glasses, but among like tellurides it did worse than assuming none. Other temperatures are unchecked, and many such glasses soften or crystallise below 600 K.", "at_300_k_w_per_m_k": 0.162, "along_x_y_and_z_at_300_k_w_per_m_k": [0.167, 0.122, 0.198], "by_temperature_w_per_m_k": {"100 K": 0.143, "150 K": 0.153, "200 K": 0.158, "250 K": 0.161, "300 K": 0.162, "400 K": 0.164, "500 K": 0.165, "600 K": 0.166}}, "dielectric_response": {"method": "Perturbation theory in r²SCAN+rVV10 by our DFT code, on one shifted k-point, with the ions' part from the harmonic modes at Γ. One soft mode can dominate that part in a cell.", "known_error": "These weren't checked against measurements, and defect levels in a quenched cell's gap can inflate them. In 99 chalcogenide cells the electronic constant was a median 6% above that of a method in VASP, and the static one 9%.", "electronic_dielectric_constant": 7.38, "static_dielectric_constant": 17.4, "mean_born_charges_e": {"Sb": 2.89, "Se": -1.51, "Si": 2.44}}, "run_times": ["r²SCAN+rVV10 relaxation, perturbation theory with a field and Allen–Feldman sums in our DFT code (100 atoms): 1,006 s on 16 vCPUs (AMD EPYC)."]}